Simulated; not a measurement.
{"formula": "Mg6Pd", "space_group": "Cmcm", "property": "Bader charges", "method": {"name": "r²SCAN, with Bader's analysis of the density", "program": "our DFT code", "known_error": "In our tests on over 100 crystals, our DFT code's and VASP's mean charges of an element differed by 0.01 e in the median, and by about 0.3 e at most, in perchlorates, where our DFT code's match a calculation with all the electrons."}, "notes": ["A Bader charge is not an oxidation state: in a salt it's usually smaller, and in an alloy it also counts how the atoms share the space.", "Our own script averages the atoms' charges, and gives any maximum of the density on a bond between two like atoms of a non-metal or metalloid to those atoms.", "Electrons between the atoms, as in an electride, count as an atom's unless the density has a maximum there."], "caution": "Some of these results are doubtful; see the notes after them.", "values": {"mean_charges_e": {"Mg": null, "Pd": -5.23}, "mean_basin_volumes_Å3": {"Mg": 11.6, "Pd": 62.0}, "electrons_outside_the_atoms_per_formula_unit": null}, "structure": {"cell": {"a": 8.455, "b": 7.361, "c": 9.305}, "sites": [["Mg", "8e", 0.1752, 0, 0], ["Mg", "8f", 0, 0.3372, 0.0872], ["Mg", "8g", 0.1829, 0.7083, 0.25], ["Pd", "4c", 0, 0.0319, 0.25]], "relaxed_in": "r²SCAN", "starting_structure": "a calculated one from the Alexandria database"}, "ground_state": {"method": "r²SCAN", "program": "our DFT code", "energy_above_hull_meV_per_atom": 6, "magnetic_order": "none"}, "notes_on_the_results": {"notes": ["The density has maxima away from the nuclei, whose 1.26 electrons per formula unit belong to no atom.", "Some are so faint that a small change of the density could remove them. Mg has +1.08 e with them and about +0.87 without, so its charge is not settled.", "The basins leave out 9% of the cell, where the density is under 0.001 electrons per bohr³ or belongs to no atom."]}, "run_times": {"this_property": ["Our DFT code, r²SCAN single point with Bader charges (14 atoms, 294 k-points): 32 s on 16 vCPUs (AMD EPYC)."]}}